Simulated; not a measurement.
{"formula": "Ge4Se3S", "space_group": "P-1", "property": "a dopant's or impurity's charge states, levels and formation energy", "of": {"defect": "Ir on Ge's site", "site": ["Ge", "2i", 0.2418, 0.616, 0.6208]}, "series": ["Guests on Ge's site in Ge4Se3S (P-1)", "Ir on Ge's site in different crystals"], "results": {"r²SCAN+rVV10": {"method": {"name": "r²SCAN+rVV10 supercell at one k-point, searched from several starting structures in PBEsol, corrected for its size, and set against HSE06's band edges, with the energies of the states that are stable or nearly so from a larger supercell of 144 atoms at four k-points", "program": "VASP 6.6.1 for the supercells and the alignment of the band edges, and our DFT code for the host's permittivities, gap in HSE06 and competing phases, with our own scripts for the search, the relaxations and the size correction", "known_error": "As it's run here, against 33 measured levels of 4d and 5d metals on a site (21 in Si or Ge), this method was 0.18 eV off on average, or 14% of the gap (35% at worst), and mostly too high, where guessing mid-gap is 26% off. Any that it didn't find in the gap (5) count as at its edge. That passed our mark. The tests of the method as it's run here weren't blind: the calculation, and our rules for which values count, were refined after results on those cases had been seen, though nothing was fitted to them. Formation energies were checked only for 8 interstitial 3d metals in Si, and were 0.43 eV (16%) from measured ones on average, and mostly too low.", "formation_energies": "They are VASP's, all raised by 0.08 eV, which is our DFT code's difference from it on single points at a charge of −1, each with its own elements. That is because VASP's PAW files here are lighter."}, "values": {"host_band_gap_in_HSE06_eV": 1.46, "stable_charges": [1, 0, -1, -2, -3], "transition_levels": [{"charges": "+1/0", "above_valence_band_eV": 0.57, "below_conduction_band_eV": 0.89}, {"charges": "0/-1", "above_valence_band_eV": 0.72, "below_conduction_band_eV": 0.73}, {"charges": "-1/-2", "above_valence_band_eV": 1.05, "below_conduction_band_eV": 0.4}, {"charges": "-2/-3", "above_valence_band_eV": 1.15, "below_conduction_band_eV": 0.31}], "formation_energy_with_fermi_level_at_valence_band_top_eV": {"+1": 1.94, "0": 2.5, "-1": 3.23, "-2": 4.28, "-3": 5.43}, "formation_energy_with_fermi_level_in_mid_gap_eV": 2.5, "growth_for_these_energies": {"favours_the_defect": "most", "chemical_potentials_from_elements_at_0_K_eV": {"Ir": -1.48, "Ge": 0.0}, "in_equilibrium_with": ["the phases into which the crystal would decompose, in its place", "elemental Ge", "solid GeS₂ from the Materials Project", "solid Ge₃Ir₂S₃ from OQMD"]}, "unpaired_electrons": {"+1": 0, "0": 1, "-1": 0, "-2": 1, "-3": 0}, "capture_of_a_carrier": {"check_of_the_relaxation_energy": {"method": "r²SCAN+rVV10 in VASP, on its own structures, corrected for each cell's size", "in_the_first_supercell_at_one_k_point_eV": 0.29, "in_144_atoms_with_four_k_points_eV": 0.28}, "charge_before": 0, "captures": "electron", "zero_phonon_line_eV": 0.73, "relaxation_energy_eV": 0.29, "mean_phonon_energy_meV": 18, "huang_rhys_factor": 16.0, "classical_barrier_to_nonradiative_capture_eV": 0.17, "emission_peak_if_radiative_eV": 0.44, "emission_width_at_300_K_eV": 0.29}}, "bader_charges": {"method": "Bader's partition of r²SCAN+rVV10's density in our DFT code, on VASP's structures and spins, in units of e. They are usually much smaller than formal charges.", "by_the_cell's_charge": {"+1": {"guest": 0.11, "atom_that_it_replaces": 0.74, "nearest_neighbours": [{"element": "Ge", "count": 2, "mean_charge": 0.83, "in_the_perfect_crystal": 0.74}, {"element": "Se", "count": 3, "mean_charge": -0.51, "in_the_perfect_crystal": -0.68}, {"element": "S", "count": 1, "mean_charge": -0.71, "in_the_perfect_crystal": -0.86}]}, "0": {"guest": 0.01, "atom_that_it_replaces": 0.74, "nearest_neighbours": [{"element": "Ge", "count": 2, "mean_charge": 0.79, "in_the_perfect_crystal": 0.74}, {"element": "Se", "count": 3, "mean_charge": -0.55, "in_the_perfect_crystal": -0.68}, {"element": "S", "count": 1, "mean_charge": -0.73, "in_the_perfect_crystal": -0.86}]}, "−1": {"guest": -0.11, "atom_that_it_replaces": 0.74, "nearest_neighbours": [{"element": "Ge", "count": 2, "mean_charge": 0.75, "in_the_perfect_crystal": 0.74}, {"element": "Se", "count": 3, "mean_charge": -0.58, "in_the_perfect_crystal": -0.68}, {"element": "S", "count": 1, "mean_charge": -0.75, "in_the_perfect_crystal": -0.86}]}, "−2": {"guest": -0.22, "atom_that_it_replaces": 0.74, "nearest_neighbours": [{"element": "Ge", "count": 2, "mean_charge": 0.69, "in_the_perfect_crystal": 0.74}, {"element": "Se", "count": 3, "mean_charge": -0.6, "in_the_perfect_crystal": -0.68}, {"element": "S", "count": 1, "mean_charge": -0.81, "in_the_perfect_crystal": -0.86}]}, "−3": {"guest": -0.35, "atom_that_it_replaces": 0.74, "nearest_neighbours": [{"element": "Ge", "count": 2, "mean_charge": 0.64, "in_the_perfect_crystal": 0.74}, {"element": "Se", "count": 3, "mean_charge": -0.61, "in_the_perfect_crystal": -0.68}, {"element": "S", "count": 1, "mean_charge": -0.87, "in_the_perfect_crystal": -0.86}]}}}, "second_code": {"method": "Our DFT code repeated the stable states in r²SCAN+rVV10 as single points on VASP's structures and spins, with its own PAW files and its own energies of the elements. It then searched each for a lower electronic state, with the spin free and the atoms held. The structures, the band edges, any change in a larger supercell and any hydrogen-like estimate are taken from the first calculation, so those aren't checked.", "levels_above_valence_band": {"(+1/0)": {"VASP_eV": 0.57, "dft_eV": 0.58, "difference_as_percent_of_the_gap": 0.7}, "(0/−1)": {"VASP_eV": 0.72, "dft_eV": 0.75, "difference_as_percent_of_the_gap": 1.4}, "(−1/−2)": {"VASP_eV": 1.05, "dft_eV": 1.07, "difference_as_percent_of_the_gap": 1.1}, "(−2/−3)": {"VASP_eV": 1.15, "dft_eV": 1.17, "difference_as_percent_of_the_gap": 1.6}}, "formation_energy_from_the_elements_in_mid_gap": {"VASP_eV": 0.94, "dft_eV": 1.02, "difference_as_percent": 8.6}, "search_by_charge": {"+1": "It found no state more than 0.05 eV lower.", "0": "It found no state more than 0.05 eV lower.", "−1": "It found no state more than 0.05 eV lower.", "−2": "It found no state more than 0.05 eV lower.", "−3": "It found no state more than 0.05 eV lower."}}, "g0w0": {"method": "Our DFT code ran G₀W₀ from r²SCAN, without spin–orbit coupling, on the host's own cell, with a k-mesh of 3×3×2, and on the defect's closed shells, with the supercell's 64 sites and one k-point. A closed shell's quasiparticle gives the level with the atoms held, and our own code corrects that for the cell's size, taking its charge as a point. VASP's energy of the relaxation that follows is added where an electron leaves, and subtracted where one arrives. A level that takes several electrons at once is the mean of its steps. These levels weren't converged in the cell's size or checked against measurements, and a d or f level can depend strongly on the functional from which G₀W₀ starts.", "host's_gap_eV": 1.6, "levels": {"(+1/0)": {"r²SCAN+rVV10's_level_as_percent_of_HSE06's_gap": 39, "G₀W₀'s_level_above_its_valence_band_eV": 0.69, "as_percent_of_its_gap": 43, "steps": [{"from_charge": 1, "to_charge": 0, "G₀W₀'s_level_with_the_atoms_held_eV": 0.94, "r²SCAN+rVV10's_relaxation_energy_eV": 0.26, "change_in_a_larger_supercell_eV": 0.01}]}, "(0/−1)": {"r²SCAN+rVV10's_level_as_percent_of_HSE06's_gap": 50, "G₀W₀'s_level_above_its_valence_band_eV": 0.8, "as_percent_of_its_gap": 50, "steps": [{"from_charge": -1, "to_charge": 0, "G₀W₀'s_level_with_the_atoms_held_eV": 0.49, "r²SCAN+rVV10's_relaxation_energy_eV": 0.26, "change_in_a_larger_supercell_eV": 0.06}]}, "(−1/−2)": {"r²SCAN+rVV10's_level_as_percent_of_HSE06's_gap": 72, "G₀W₀'s_level_above_its_valence_band_eV": 1.24, "as_percent_of_its_gap": 77, "steps": [{"from_charge": -1, "to_charge": -2, "G₀W₀'s_level_with_the_atoms_held_eV": 1.62, "r²SCAN+rVV10's_relaxation_energy_eV": 0.36, "change_in_a_larger_supercell_eV": -0.01}]}, "(−2/−3)": {"r²SCAN+rVV10's_level_as_percent_of_HSE06's_gap": 79, "G₀W₀'s_level_above_its_valence_band_eV": 1.26, "as_percent_of_its_gap": 79, "steps": [{"from_charge": -3, "to_charge": -2, "G₀W₀'s_level_with_the_atoms_held_eV": 1.0, "r²SCAN+rVV10's_relaxation_energy_eV": 0.24, "change_in_a_larger_supercell_eV": 0.02}]}}}}, "HSE06": {"method": {"name": "HSE06 supercell at one k-point, with the atoms relaxed from where r²SCAN+rVV10 left them after a search in PBEsol, and corrected for its size, with r²SCAN+rVV10's changes of energy in a larger supercell of 144 atoms at four k-points", "program": "Our DFT code, after the semilocal runs in VASP 6.6.1, with our own scripts for the search, the relaxations and the size correction", "known_error": "As it's run here, against 33 measured levels of 4d and 5d metals on a site (21 in Si or Ge), this method was 0.12 eV off on average, or 10% of the gap (32% at worst), and mostly too high, where guessing mid-gap is 26% off. Any that it didn't find in the gap (6) count as at its edge. That passed our mark. The tests of the method as it's run here weren't blind: the calculation, and our rules for which values count, were refined after results on those cases had been seen, though nothing was fitted to them."}, "values": {"host_band_gap_eV": 1.46, "stable_charges": [1, 0, -1, -2, -3], "transition_levels": [{"charges": "+1/0", "above_valence_band_eV": 0.68, "below_conduction_band_eV": 0.78}, {"charges": "0/-1", "above_valence_band_eV": 0.79, "below_conduction_band_eV": 0.68}, {"charges": "-1/-2", "above_valence_band_eV": 1.17, "below_conduction_band_eV": 0.3}, {"charges": "-2/-3", "above_valence_band_eV": 1.21, "below_conduction_band_eV": 0.26}], "capture_of_a_carrier": {"check_of_the_relaxation_energy": {"method": "r²SCAN+rVV10 in VASP, on its own structures, corrected for each cell's size", "in_the_first_supercell_at_one_k_point_eV": 0.26, "in_144_atoms_with_four_k_points_eV": 0.26}, "charge_before": 1, "captures": "electron", "zero_phonon_line_eV": 0.78, "relaxation_energy_eV": 0.31, "mean_phonon_energy_meV": 22, "huang_rhys_factor": 14.2, "classical_barrier_to_nonradiative_capture_eV": 0.18, "emission_peak_if_radiative_eV": 0.48, "emission_width_at_300_K_eV": 0.31}}}, "DD-RSH-CAM": {"method": {"name": "DD-RSH-CAM supercell at one k-point, with the atoms relaxed from where r²SCAN+rVV10 left them after a search in PBEsol, and corrected for its size, with r²SCAN+rVV10's changes of energy in a larger supercell of 144 atoms at four k-points", "program": "Our DFT code, after the semilocal runs in VASP 6.6.1, with our own scripts for the search, the relaxations and the size correction", "known_error": "As it's run here, against 31 measured levels of 4d and 5d metals on a site (21 in Si or Ge), this method was 0.17 eV off on average, or 13% of the gap (32% at worst), and mostly too high, where guessing mid-gap is 25% off. Any that it didn't find in the gap (6) count as at its edge. That passed our mark. It gave no value for 2 more. The tests of the method as it's run here weren't blind: the calculation, and our rules for which values count, were refined after results on those cases had been seen, though nothing was fitted to them."}, "values": {"host_band_gap_eV": 1.41, "stable_charges": [1, 0, -1, -2, -3], "transition_levels": [{"charges": "+1/0", "above_valence_band_eV": 0.66, "below_conduction_band_eV": 0.76}, {"charges": "0/-1", "above_valence_band_eV": 0.8, "below_conduction_band_eV": 0.61}, {"charges": "-1/-2", "above_valence_band_eV": 1.16, "below_conduction_band_eV": 0.26}, {"charges": "-2/-3", "above_valence_band_eV": 1.2, "below_conduction_band_eV": 0.21}], "capture_of_a_carrier": {"check_of_the_relaxation_energy": {"method": "r²SCAN+rVV10 in VASP, on its own structures, corrected for each cell's size", "in_the_first_supercell_at_one_k_point_eV": 0.26, "in_144_atoms_with_four_k_points_eV": 0.26}, "charge_before": 1, "captures": "electron", "zero_phonon_line_eV": 0.76, "relaxation_energy_eV": 0.27, "mean_phonon_energy_meV": 23, "huang_rhys_factor": 12.2, "classical_barrier_to_nonradiative_capture_eV": 0.21, "emission_peak_if_radiative_eV": 0.48, "emission_width_at_300_K_eV": 0.29}}}}, "agreement": "The functionals r²SCAN+rVV10, HSE06 and DD-RSH-CAM agree that this defect can turn positive (a donor level) or negative (an acceptor level), and that it is stable at a charge of +1, 0, −1, −2 and −3. A level counts here however deep it is, and needn't dope the crystal. Of the levels that can be compared, (−1/−2) differs most: r²SCAN+rVV10, HSE06 and DD-RSH-CAM put it 72%, 80% and 82% of the way up their gaps, and differ by 10% of the gap. These results aren't independent: the hybrids start from r²SCAN+rVV10's structures and spins, or from each other's, and try no other charge, and r²SCAN+rVV10 takes HSE06's band edges.", "formation_energy_from_the_elements_in_mid_gap": {"about": "The guest comes from its element at 0 K, and any atom that it replaces returns to its own, so no compound limits their chemical potentials. The Fermi level is in the middle of HSE06's gap, and each method has its own lowest charge there. The elements have r²SCAN's structures and magnetic orders in each method, but for weak moments and moves worth under 0.05 eV, and any change that r²SCAN found in a larger supercell is added in each. Unless it's noted otherwise, the r²SCAN and rev-vdW-DF2 values are VASP's, shifted by our DFT code's difference from it on single points in r²SCAN. The HSE06 value comes from the same code and supercells as its levels, with no dispersion forces. The rev-vdW-DF2 value comes from single points in VASP on r²SCAN's structures and spins, at each charge within 0.5 eV of the lowest in r²SCAN. HSE06's and rev-vdW-DF2's formation energies haven't been checked against measurements. The charge in mid-gap is −1 in r²SCAN+rVV10, 0 in HSE06, −1 in rev-vdW-DF2. HSE06's value rests on elemental Ir, and a hybrid is poorly suited to a metal with partly filled d bands.", "r²SCAN+rVV10": {"program": "VASP, shifted towards our DFT code", "charge": -1, "energy_eV": 1.02}, "HSE06": {"program": "our DFT code", "charge": 0, "energy_eV": 0.68, "by_charge_with_fermi_level_at_valence_band_top_eV": {"+1": 0.0, "0": 0.68, "−1": 1.47, "−2": 2.64, "−3": 3.85}}, "rev-vdW-DF2": {"program": "VASP, shifted towards our DFT code", "charge": -1, "energy_eV": 1.43}, "agreement": {"on_the_sign": "they agree", "spread_eV": 0.75, "spread_as_percent_of_the_mean_size": 72}}, "explaining_quantities": {"about": "These are for the first supercell, and the charges that came out stable, except those whose energy is only an estimate. Each functional relaxes from the last one's structure, and stops once it's predicted to gain under 8 meV more (16 in r²SCAN, after its first step), so distances may be a few hundredths of an Å off its own minimum, or still the last one's. One k-point can split bonds that should be equal, by as much as 6% for a soft centre in a narrow gap, and so a splitting of that size doesn't show a real distortion. A guest's move off its site may be false too. Orbitals are Kohn–Sham ones at the supercell's one k-point, which misses the band edges, and count from that functional's own valence-band top with no correction for the cell's charge, so they aren't transition levels. The nearest atoms needn't all be bonded.", "host_band_edges_on_r²SCAN+rVV10's_structure_with_the_mean_potentials_aligned": {"r²SCAN+rVV10": {"valence_band_top_eV": 0.0, "conduction_band_bottom_eV": 1.1}, "HSE06": {"valence_band_top_eV": -0.16, "conduction_band_bottom_eV": 1.3}}, "host_static_permittivity_in_r²SCAN_principal_values": [17.0, 17.6, 21.9], "r²SCAN+rVV10": {"moments_and_shares": "within VASP's atomic spheres", "nearest_atoms_of_the_replaced_atom_Å": {"S": [2.44], "Se": [2.57, 2.59]}, "by_charge": {"+1": {"nearest_atoms_Å": {"S": [2.44], "Se": [2.49, 2.55, 2.59], "Ge": [2.57, 2.58]}, "guest_off_its_site_Å": 0.97, "largest_move_of_a_host_atom_Å": 0.99, "the_cell's_moment_μB": 0, "highest_filled_orbital": {"eV": -0.19, "percent_on_the_guest": 3}, "lowest_empty_orbital": {"eV": 0.67, "percent_on_the_guest": 38}}, "0": {"nearest_atoms_Å": {"S": [2.44], "Se": [2.48, 2.58, 2.64], "Ge": [2.53, 2.54]}, "guest_off_its_site_Å": 0.95, "largest_move_of_a_host_atom_Å": 0.97, "the_cell's_moment_μB": 1, "moment_on_the_guest_μB": 0.28, "highest_filled_orbital": {"eV": 0.24, "percent_on_the_guest": 26}, "lowest_empty_orbital": {"eV": 0.66, "percent_on_the_guest": 32}}, "-1": {"nearest_atoms_Å": {"Ge": [2.44, 2.51], "S": [2.46], "Se": [2.48, 2.58, 2.76]}, "guest_off_its_site_Å": 0.92, "largest_move_of_a_host_atom_Å": 0.94, "the_cell's_moment_μB": 0, "highest_filled_orbital": {"eV": 0.26, "percent_on_the_guest": 24}, "lowest_empty_orbital": {"eV": 1.01, "percent_on_the_guest": 30}}, "-2": {"nearest_atoms_Å": {"Ge": [2.41, 2.46], "Se": [2.48, 2.57, 2.74], "S": [2.53]}, "guest_off_its_site_Å": 0.88, "largest_move_of_a_host_atom_Å": 0.89, "the_cell's_moment_μB": 1, "moment_on_the_guest_μB": 0.24, "highest_filled_orbital": {"eV": 0.41, "percent_on_the_guest": 20}, "lowest_empty_orbital": {"eV": 0.83, "percent_on_the_guest": 29}}, "-3": {"nearest_atoms_Å": {"Ge": [2.38, 2.39], "Se": [2.48, 2.56, 2.77], "S": [2.66]}, "guest_off_its_site_Å": 0.87, "largest_move_of_a_host_atom_Å": 0.9, "the_cell's_moment_μB": 0, "highest_filled_orbital": {"eV": 0.43, "percent_on_the_guest": 23}, "lowest_empty_orbital": {"eV": 1.33, "percent_on_the_guest": 3}}}}, "HSE06": {"moments_and_shares": "Hirshfeld's and Voronoi's, in our DFT code", "nearest_atoms_of_the_replaced_atom_Å": {"S": [2.43], "Se": [2.57, 2.57]}, "by_charge": {"+1": {"nearest_atoms_Å": {"S": [2.41], "Se": [2.48, 2.51, 2.55], "Ge": [2.58, 2.59]}, "guest_off_its_site_Å": 0.97, "largest_move_of_a_host_atom_Å": 1.02, "the_cell's_moment_μB": 0, "highest_filled_orbital": {"eV": -0.19, "percent_on_the_guest": 2}, "lowest_empty_orbital": {"eV": 1.19, "percent_on_the_guest": 25}}, "0": {"nearest_atoms_Å": {"S": [2.41], "Se": [2.47, 2.54, 2.61], "Ge": [2.55, 2.55]}, "guest_off_its_site_Å": 0.95, "largest_move_of_a_host_atom_Å": 1.0, "the_cell's_moment_μB": 1, "moment_on_the_guest_μB": 0.29, "highest_filled_orbital": {"eV": 0.3, "percent_on_the_guest": 17}, "lowest_empty_orbital": {"eV": 1.09, "percent_on_the_guest": 21}}, "-1": {"nearest_atoms_Å": {"S": [2.42], "Ge": [2.46, 2.51], "Se": [2.47, 2.54, 2.73]}, "guest_off_its_site_Å": 0.92, "largest_move_of_a_host_atom_Å": 0.98, "the_cell's_moment_μB": 0, "highest_filled_orbital": {"eV": 0.28, "percent_on_the_guest": 15}, "lowest_empty_orbital": {"eV": 1.51, "percent_on_the_guest": 15}}, "-2": {"nearest_atoms_Å": {"Ge": [2.44, 2.47], "Se": [2.47, 2.52, 2.72], "S": [2.51]}, "guest_off_its_site_Å": 0.88, "largest_move_of_a_host_atom_Å": 0.93, "the_cell's_moment_μB": 1, "moment_on_the_guest_μB": 0.26, "highest_filled_orbital": {"eV": 0.49, "percent_on_the_guest": 13}, "lowest_empty_orbital": {"eV": 1.27, "percent_on_the_guest": 18}}, "-3": {"nearest_atoms_Å": {"Ge": [2.4, 2.41], "Se": [2.47, 2.52, 2.74], "S": [2.65]}, "guest_off_its_site_Å": 0.86, "largest_move_of_a_host_atom_Å": 0.92, "the_cell's_moment_μB": 0, "highest_filled_orbital": {"eV": 0.49, "percent_on_the_guest": 14}, "lowest_empty_orbital": {"eV": 1.71, "percent_on_the_guest": 1}}}}, "DD-RSH-CAM": {"moments_and_shares": "Hirshfeld's and Voronoi's, in our DFT code", "nearest_atoms_of_the_replaced_atom_Å": {"S": [2.43], "Se": [2.58, 2.58]}, "by_charge": {"+1": {"nearest_atoms_Å": {"S": [2.4], "Se": [2.48, 2.51, 2.56], "Ge": [2.6, 2.6]}, "guest_off_its_site_Å": 0.95, "largest_move_of_a_host_atom_Å": 1.01, "the_cell's_moment_μB": 0, "highest_filled_orbital": {"eV": -0.18, "percent_on_the_guest": 2}, "lowest_empty_orbital": {"eV": 1.19, "percent_on_the_guest": 25}}, "0": {"nearest_atoms_Å": {"S": [2.41], "Se": [2.48, 2.54, 2.61], "Ge": [2.57, 2.57]}, "guest_off_its_site_Å": 0.94, "largest_move_of_a_host_atom_Å": 1.0, "the_cell's_moment_μB": 1, "moment_on_the_guest_μB": 0.34, "highest_filled_orbital": {"eV": 0.26, "percent_on_the_guest": 16}, "lowest_empty_orbital": {"eV": 1.14, "percent_on_the_guest": 20}}, "-1": {"nearest_atoms_Å": {"S": [2.42], "Ge": [2.47, 2.52], "Se": [2.47, 2.54, 2.74]}, "guest_off_its_site_Å": 0.92, "largest_move_of_a_host_atom_Å": 0.98, "the_cell's_moment_μB": 0, "highest_filled_orbital": {"eV": 0.26, "percent_on_the_guest": 15}, "lowest_empty_orbital": {"eV": 1.49, "percent_on_the_guest": 13}}, "-2": {"nearest_atoms_Å": {"Ge": [2.44, 2.48], "Se": [2.47, 2.53, 2.73], "S": [2.51]}, "guest_off_its_site_Å": 0.87, "largest_move_of_a_host_atom_Å": 0.93, "the_cell's_moment_μB": 1, "moment_on_the_guest_μB": 0.28, "highest_filled_orbital": {"eV": 0.48, "percent_on_the_guest": 12}, "lowest_empty_orbital": {"eV": 1.29, "percent_on_the_guest": 17}}, "-3": {"nearest_atoms_Å": {"Ge": [2.4, 2.41], "Se": [2.47, 2.52, 2.75], "S": [2.66]}, "guest_off_its_site_Å": 0.86, "largest_move_of_a_host_atom_Å": 0.93, "the_cell's_moment_μB": 0, "highest_filled_orbital": {"eV": 0.47, "percent_on_the_guest": 13}, "lowest_empty_orbital": {"eV": 1.66, "percent_on_the_guest": 1}}}}}, "structure": {"host": {"relaxed_in": "r²SCAN+rVV10", "relaxed_by": "our DFT code", "cell": {"a": 5.879, "b": 5.879, "c": 11.485, "alpha": 101.76, "beta": 102.22, "gamma": 100.71}, "sites": [["Ge", "2i", 0.1277, 0.246, 0.1248], ["Ge", "2i", 0.2418, 0.616, 0.6208], ["Ge", "2i", 0.2437, 0.8702, 0.3798], ["Ge", "2i", 0.3627, 0.2547, 0.8678], ["Se", "2i", 0.2075, 0.697, 0.1512], ["Se", "2i", 0.2975, 0.8064, 0.8498], ["Se", "2i", 0.3033, 0.2989, 0.3545], ["S", "2i", 0.1889, 0.2112, 0.6502]], "starting_structure": "an ordered model of a disordered alloy, made by putting other elements into a structure from the Materials Project or the Crystallography Open Database and relaxing it with the learned potential PET-OMat"}, "defect_in_r²SCAN+rVV10": {"supercell_vectors_Å": [[-11.759, 0.017, -0.021], [3.539, -2.952, -10.849], [-3.71, -11.548, 0.007]], "the_16_nearest_atoms_from_the_guest_by_charge_Å": {"+1": [["S", -0.09, -2.24, 0.95], ["Se", 1.23, -1.02, -1.91], ["Se", 2.3, 0.54, 0.97], ["Ge", -2.12, -0.29, -1.43], ["Ge", -0.11, 2.12, -1.47], ["Se", -0.64, 0.59, 2.44], ["S", -2.4, 1.99, -1.99], ["Ge", -2.48, -2.68, 0.8], ["Ge", 2.25, 3.11, 0.86], ["Se", -3.76, 0.66, 1.14], ["S", -1.38, 3.63, 1.17], ["Ge", 3.78, -0.46, -1.54], ["Ge", 1.23, -3.61, -1.56], ["Ge", 0.24, -2.47, 3.41], ["Se", -1.71, -1.0, -3.86], ["Ge", 3.33, -2.65, 0.95]], "0": [["S", -0.15, -2.25, 0.93], ["Se", 1.17, -1.04, -1.92], ["Ge", -2.18, -0.35, -1.23], ["Ge", -0.19, 2.06, -1.47], ["Se", -0.66, 0.59, 2.42], ["Se", 2.37, 0.55, 1.02], ["S", -2.48, 1.98, -1.98], ["Ge", -2.54, -2.68, 0.73], ["Ge", 2.26, 3.07, 0.83], ["Se", -3.8, 0.67, 1.08], ["S", -1.41, 3.63, 1.13], ["Ge", 1.13, -3.63, -1.6], ["Ge", 3.77, -0.56, -1.68], ["Ge", 0.17, -2.47, 3.38], ["Ge", 3.23, -2.63, 0.92], ["Se", 0.55, 1.82, -3.91]], "-1": [["Ge", -2.16, -0.4, -1.06], ["S", -0.19, -2.27, 0.92], ["Se", 1.14, -1.06, -1.92], ["Ge", -0.22, 2.02, -1.46], ["Se", -0.61, 0.59, 2.43], ["Se", 2.47, 0.52, 1.12], ["S", -2.49, 1.98, -1.97], ["Ge", -2.59, -2.7, 0.74], ["Ge", 2.32, 3.0, 0.83], ["Se", -3.78, 0.66, 1.09], ["S", -1.38, 3.62, 1.12], ["Ge", 1.06, -3.62, -1.61], ["Ge", 0.16, -2.47, 3.36], ["Ge", 3.2, -2.63, 0.91], ["Ge", 3.86, -0.65, -1.76], ["Se", 0.53, 1.79, -3.9]], "-2": [["Ge", -2.13, -0.31, -1.08], ["Ge", -0.15, 2.13, -1.22], ["Se", 1.15, -0.98, -1.96], ["S", -0.18, -2.34, 0.96], ["Se", -0.62, 0.61, 2.42], ["Se", 2.46, 0.57, 1.07], ["Ge", -2.54, -2.66, 0.7], ["S", -2.46, 2.09, -1.95], ["Ge", 2.31, 3.05, 0.74], ["Se", -3.78, 0.72, 1.04], ["S", -1.37, 3.66, 1.04], ["Ge", 1.09, -3.52, -1.73], ["Ge", 3.18, -2.57, 0.84], ["Ge", 0.15, -2.5, 3.36], ["Ge", 3.91, -0.56, -1.83], ["Se", 0.56, 1.95, -3.86]], "-3": [["Ge", -2.1, -0.26, -1.09], ["Ge", 0.01, 2.15, -1.04], ["Se", 1.16, -0.96, -1.97], ["Se", -0.59, 0.59, 2.42], ["S", -0.11, -2.44, 1.05], ["Se", 2.49, 0.56, 1.09], ["Ge", -2.45, -2.67, 0.7], ["S", -2.39, 2.13, -1.9], ["Ge", 2.37, 3.06, 0.75], ["Se", -3.77, 0.73, 1.04], ["S", -1.35, 3.67, 1.07], ["Ge", 1.12, -3.49, -1.75], ["Ge", 3.19, -2.56, 0.86], ["Ge", 0.18, -2.58, 3.41], ["Ge", 3.94, -0.55, -1.84], ["Se", 0.61, 1.98, -3.93]]}}}, "notes": {"on all the methods": ["Charges from +3 to −3 were calculated, in a supercell of 64 atoms whose images lie 11.8 Å apart. There, at one mean-value k-point, away from Γ, VASP relaxed 154 defect structures with PBEsol, and then, with r²SCAN+rVV10, the best at each charge that the defect held. A relaxation stops, often at its first step in the second functional, once it is predicted to gain under 4 meV more in the first or 8 meV in the second (16 after its first step), and that gain is counted. One that runs out of steps may have up to 50 meV left. The size correction (after Kumagai and Oba) uses a static permittivity of 17 to 22 by axis. Of the structures in PBEsol, 60 began from random distortions on the reported site, at charges of +1, 0, −1, −2 and −3. Where PBEsol left other forms near the best there, the lowest few were relaxed in r²SCAN+rVV10 too. Last, one in PBEsol began from the best structure of a nearby charge. That stage found no clearly lower state that is counted. Each of three sites of Ge had its own search through the charges. The numbers here are for the site Ge2, on which the defect costs least in r²SCAN+rVV10, to within 0.05 eV, at a charge of 0. Of the four sites that Ge has, only three were calculated.", "The levels on the other sites are only for information, and are from r²SCAN+rVV10's energies in the first supercell, counted from HSE06's valence-band top. On Ge3 it costs 0.10 eV more in mid-gap, and has (+1/0) at 0.49 eV; (0/−1) at 0.53 eV; (−1/−2) at 0.95 eV; (−2/−3) at 1.04 eV. On Ge1 it costs 0.36 eV more in mid-gap, and has (+1/0) at 0.58 eV; (0/−1) at 0.67 eV; (−1/−2) at 1.09 eV; (−2/−3) at 1.28 eV.", "Only the nearest neighbours are listed, so longer bonds may be left out.", "An element's sites are numbered in the order in which the structure lists them.", "Every value leaves out spin–orbit coupling, which in r²SCAN+rVV10 hardly changes the host's gap. It is strong in the 5d shell of Ir, so any level or spin that involves that shell is less sure.", "The host was relaxed with its symmetry kept. On a coarser k-mesh that both codes took, VASP's gap with the supercell's PAW files differs from our DFT code's in HSE06 by −0.006 eV (−0.4%), and in DD-RSH-CAM by +0.026 eV (+1.8%).", "DD-RSH-CAM's share of exact exchange comes from the electronic permittivity in r²SCAN, and wasn't made self-consistent. Fitted to the screening in the random-phase approximation on r²SCAN's bands, its inverse range is 1.24 Å⁻¹.", "The search can still miss a lower structure. In 91 settled defects of a random sample, twelve further random starting structures at each charge that they held lowered the least energy at some Fermi level by over 0.1 eV in 11, in r²SCAN's first supercell. The median of those falls was 0.4 eV (17% of the gap), and the largest 1.9 eV. Counting unstable charges too, 27 of 424 states fell by over 0.1 eV. This record's values include no such further random structures.", "To scale any error here, 0.1 eV is 6.9% of this crystal's gap in HSE06. The tests and other runs of ours that the methods' notes cite mostly used earlier builds of the programs."], "on r²SCAN+rVV10": ["Aligned by the mean electrostatic potential, HSE06's valence-band top lies 0.16 eV below r²SCAN+rVV10's, and its conduction-band bottom 0.19 eV above r²SCAN+rVV10's, whose gap is 1.10 eV with the supercell's settings. Unless it is said below, a deep level stays put while those edges move, so its depth changes by that edge's shift.", "With r²SCAN+rVV10, VASP also relaxed the states that are stable or nearly so in a larger supercell, of 144 atoms whose images lie 15.6 Å apart, and corrected them likewise. That changed their energies by −0.10 eV at +1, −0.09 eV at 0, −0.10 eV at 0 with the hole trapped, −0.03 eV at −1, −0.04 eV at −2 and −0.03 eV at −3. In that cell they and the perfect crystal were last relaxed with four k-points in place of one, which by itself changed their energies by up to 0.07 eV, except that a state with a trapped or a widely spread carrier kept one, and takes that change from a state without it. The results include those changes, while the structures and the relaxation that follows a capture are the first cell's. Any other charge takes the change of the nearest one that was repeated without a trapped carrier. Counting from the valence-band top, the first cell alone gave (+1/0) at 0.56 eV; (0/−1) at 0.67 eV; (−1/−2) at 1.06 eV; (−2/−3) at 1.13 eV.", "At a charge of +1, it has 1 S at 2.44 Å, 3 Se at 2.49 to 2.59 Å and 2 Ge at 2.58 Å, where Ge had 1 S at 2.44 Å and 2 Se at 2.57 Å, and lies 1.0 Å off the site, and one Se atom has moved 1.0 Å towards the defect's site. At a charge of 0, with one unpaired electron and 55% of the atoms' spin on one Ir and one Ge, it has 1 S at 2.44 Å, 3 Se at 2.48 to 2.64 Å and 2 Ge at 2.54 Å, where Ge had 1 S at 2.44 Å and 2 Se at 2.57 Å, and lies 0.9 Å off the site, and one Se atom has moved 1.0 Å towards the defect's site. At a charge of −1, it has 2 Ge at 2.44 to 2.51 Å, 1 S at 2.46 Å and 3 Se at 2.48 to 2.76 Å, where Ge had 1 S at 2.44 Å and 2 Se at 2.57 Å, and lies 0.9 Å off the site, and one Se atom has moved 0.9 Å towards the defect's site. At a charge of −2, with one unpaired electron and 57% of the atoms' spin on one Ir and one Ge, it has 2 Ge at 2.41 to 2.46 Å, 3 Se at 2.48 to 2.74 Å and 1 S at 2.53 Å, where Ge had 1 S at 2.44 Å and 2 Se at 2.57 Å, and lies 0.9 Å off the site, and one Se atom has moved 0.9 Å towards the defect's site. At a charge of −3, it has 2 Ge at 2.39 Å, 3 Se at 2.48 to 2.77 Å and 1 S at 2.66 Å, where Ge had 1 S at 2.44 Å and 2 Se at 2.57 Å, and lies 0.9 Å off the site, and one Se atom has moved 0.9 Å towards the defect's site.", "These energies put the crystal 31 meV per atom above its competing phases of other formulas, so it is taken as level with them, which narrows the chemical potentials' range or fixes them.", "At a charge of 0 the defect can capture an electron from the conduction-band bottom, which frees 0.73 eV. The atoms then move, by 4.6 amu^½ Å in mass-weighted distance, and give 0.29 eV to phonons, so the emission peaks at 0.44 eV. Of that relaxation, 0.05 eV is the correction for the cell's size, mostly for the ions' polarisation beyond it. The motion and its forces are only those within the cell. By the forces that set off that motion, the phonons' mean energy is 18 meV, and so the Huang–Rhys factor is 16. That makes the band 0.17 eV wide at half its height in the cold, and 0.29 eV at 300 K. The two states' parabolas cross 0.17 eV up, which is the classical barrier to capture without light. Any error in HSE06's gap passes into these energies. Stiff modes rule the phonons' mean energy, so the Huang–Rhys factor is a lower bound. This isn't the light of a transition within Ir's own d or f shells, which wasn't calculated. In our tests of an earlier version of this method in GaN, emission peaks were 0.15 to 0.9 eV too low, or 4 to 26% of its gap.", "Where Ir has a partly filled d or f shell, its levels are less sure, since r²SCAN misplaces such a shell.", "With the Fermi level at the valence-band top, the formation energy is 3.78 eV at a charge of +3. By these runs that charge is never stable, and in a larger cell the defect may not keep it.", "The charges 0 and −2 are stable by 0.08 eV at most, which is within this method's error, so they may not all be stable.", "The chemical potentials rest on energies at 0 K in r²SCAN+rVV10, by our DFT code, of the elements, the host and any competing phases, each relaxed within its symmetry and searched for lower magnetic states in small cells. Those phases were picked from lists of known and predicted crystals by earlier calculations and learned potentials' estimates, so one may have been missed. Unmeasured cells that seem to be only the host with a little of the guest weren't counted."], "on HSE06": ["Our DFT code then relaxed the perfect cell and eight of the defect's structures in HSE06, on the same lattice but without dispersion forces. The perfect cell's atoms moved by up to 0.02 Å, which gained 0.02 eV, and the defect's structures were given the same moves beforehand. The valence-band top and the gap of 1.47 eV are HSE06's by our DFT code for the crystal's own cell, whose atoms were relaxed likewise, but on a k-mesh and with its symmetry kept. That widened the gap by 0.01 eV.", "At each structure's end our DFT code searched for a lower electronic state, with the net spin free. The atoms were held in that search, so it can miss a state that is lower only once they have moved. For the states that count it found none more than 0.03 eV lower.", "With r²SCAN+rVV10, VASP also relaxed the states that are stable or nearly so in a larger supercell, of 144 atoms whose images lie 15.6 Å apart, and corrected them likewise. That changed their energies by −0.10 eV at +1, −0.09 eV at 0, −0.03 eV at −1, −0.04 eV at −2 and −0.03 eV at −3. In that cell they and the perfect crystal were last relaxed with four k-points in place of one, which by itself changed their energies by up to 0.07 eV, except that a state with a trapped or a widely spread carrier kept one, and takes that change from a state without it. HSE06 wasn't run in that cell, and its energies at those charges are given the same changes. Any other charge takes the change of the nearest one that was repeated without a trapped carrier. Where its own hole is spread and not trapped, that state takes the change of the one without it.", "As the Fermi level rises through the gap, the defect's charge goes from +1 to 0, then −1, then −2, then −3. (+1/0) lies 0.68 eV above the valence-band top and 0.78 eV below the conduction-band bottom. (0/−1) lies 0.79 eV above the valence-band top and 0.68 eV below the conduction-band bottom. (−1/−2) lies 1.17 eV above the valence-band top and 0.30 eV below the conduction-band bottom. (−2/−3) lies 1.21 eV above the valence-band top and 0.26 eV below the conduction-band bottom.", "Counting from the valence-band top, the study from r²SCAN+rVV10's energies, in HSE06's gap of 1.46 eV on r²SCAN's structure, has (+1/0) at 0.57 eV; (0/−1) at 0.73 eV; (−1/−2) at 1.05 eV; (−2/−3) at 1.14 eV.", "At a charge of +1, it has 1 S at 2.41 Å, 3 Se at 2.48 to 2.55 Å and 2 Ge at 2.59 Å, where Ge had 1 S at 2.44 Å and 2 Se at 2.56 Å, and lies 1.0 Å off the site, and one Se atom has moved 1.0 Å towards the defect's site. At a charge of 0, with one unpaired electron and 46% of the atoms' spin on one Ir and one Ge, it has 1 S at 2.41 Å, 3 Se at 2.47 to 2.61 Å and 2 Ge at 2.55 Å, where Ge had 1 S at 2.44 Å and 2 Se at 2.56 Å, and lies 0.9 Å off the site, and one Se atom has moved 1.0 Å towards the defect's site. At a charge of −1, it has 1 S at 2.42 Å, 2 Ge at 2.46 to 2.51 Å and 3 Se at 2.47 to 2.73 Å, where Ge had 1 S at 2.44 Å and 2 Se at 2.56 Å, and lies 0.9 Å off the site, and one Se atom has moved 1.0 Å towards the defect's site. At a charge of −2, with one unpaired electron and 60% of the atoms' spin on one Ir, one Ge and one Se, it has 2 Ge at 2.44 to 2.47 Å, 3 Se at 2.47 to 2.72 Å and 1 S at 2.51 Å, where Ge had 1 S at 2.44 Å and 2 Se at 2.56 Å, and lies 0.9 Å off the site, and one Se atom has moved 0.9 Å towards the defect's site. At a charge of −3, it has 2 Ge at 2.40 Å, 3 Se at 2.47 to 2.74 Å and 1 S at 2.65 Å, where Ge had 1 S at 2.44 Å and 2 Se at 2.56 Å, and lies 0.9 Å off the site, and one Se atom has moved 0.9 Å towards the defect's site.", "The defect's own relaxation in HSE06 gained 0.04 eV at +3, 0.03 eV at +1, 0.02 eV at 0, 0.03 eV at −1, 0.02 eV at −2 and 0.02 eV at −3.", "At a charge of +1 the defect can capture an electron from the conduction-band bottom, which frees 0.78 eV. The atoms then move, by 5.6 amu^½ Å in mass-weighted distance, and give 0.31 eV to phonons, so the emission peaks at 0.48 eV. Of that relaxation, 0.05 eV is the correction for the cell's size, mostly for the ions' polarisation beyond it. The motion and its forces are only those within the cell. By the forces that set off that motion, the phonons' mean energy is 22 meV, and so the Huang–Rhys factor is 14. That makes the band 0.19 eV wide at half its height in the cold, and 0.31 eV at 300 K. The two states' parabolas cross 0.18 eV up, which is the classical barrier to capture without light. Any error in HSE06's gap passes into these energies. Stiff modes rule the phonons' mean energy, so the Huang–Rhys factor is a lower bound. This isn't the light of a transition within Ir's own d or f shells, which wasn't calculated. This hybrid's light, as it's calculated here, wasn't checked against measurement.", "Where Ir has a partly filled d or f shell, its levels are less sure, since its starting structures and spins come from semilocal functionals, and a hybrid too can misplace such a shell. That near the conduction-band bottom, and at so high a charge, (−1/−2) and (−2/−3) may not lie in the gap at all, given the error of the correction for the cell's size.", "The charges 0 and −2 are stable by 0.05 eV at most, which is within this method's error, so they may not all be stable."], "on DD-RSH-CAM": ["Our DFT code then relaxed the perfect cell and eight of the defect's structures in DD-RSH-CAM, on the same lattice but without dispersion forces. The perfect cell's atoms moved by up to 0.02 Å, which gained 0.01 eV, and the defect's structures were given the same moves beforehand. The valence-band top and the gap of 1.41 eV are DD-RSH-CAM's by our DFT code for the crystal's own cell, whose atoms were relaxed likewise, but on a k-mesh and with its symmetry kept. That hardly changed the gap. DD-RSH-CAM's share of exact exchange falls from 100% at short range to 8% at long range, which is the inverse of the crystal's electronic permittivity, and is half way between at 0.4 Å.", "At each structure's end our DFT code searched for a lower electronic state, with the net spin free. The atoms were held in that search, so it can miss a state that is lower only once they have moved. For the states that count it found none more than 0.03 eV lower.", "With r²SCAN+rVV10, VASP also relaxed the states that are stable or nearly so in a larger supercell, of 144 atoms whose images lie 15.6 Å apart, and corrected them likewise. That changed their energies by −0.10 eV at +1, −0.09 eV at 0, −0.03 eV at −1, −0.04 eV at −2 and −0.03 eV at −3. In that cell they and the perfect crystal were last relaxed with four k-points in place of one, which by itself changed their energies by up to 0.07 eV, except that a state with a trapped or a widely spread carrier kept one, and takes that change from a state without it. DD-RSH-CAM wasn't run in that cell, and its energies at those charges are given the same changes. Any other charge takes the change of the nearest one that was repeated without a trapped carrier. Where its own hole is spread and not trapped, that state takes the change of the one without it.", "As the Fermi level rises through the gap, the defect's charge goes from +1 to 0, then −1, then −2, then −3. (+1/0) lies 0.66 eV above the valence-band top and 0.76 eV below the conduction-band bottom. (0/−1) lies 0.80 eV above the valence-band top and 0.61 eV below the conduction-band bottom. (−1/−2) lies 1.16 eV above the valence-band top and 0.26 eV below the conduction-band bottom. (−2/−3) lies 1.20 eV above the valence-band top and 0.21 eV below the conduction-band bottom.", "Counting from the valence-band top, the study from r²SCAN+rVV10's energies, in HSE06's gap of 1.5 eV, has (+1/0) at 0.57 eV; (0/−1) at 0.73 eV; (−1/−2) at 1.05 eV; (−2/−3) at 1.14 eV. That puts (+1/0) 0.89 eV, (0/−1) 0.73 eV, (−1/−2) 0.40 eV and (−2/−3) 0.31 eV below HSE06's conduction-band bottom.", "At a charge of +1, it has 1 S at 2.40 Å, 3 Se at 2.48 to 2.56 Å and 2 Ge at 2.60 Å, where Ge had 1 S at 2.44 Å and 2 Se at 2.57 Å, and lies 1.0 Å off the site, and one Se atom has moved 1.0 Å towards the defect's site. At a charge of 0, with one unpaired electron and 49% of the atoms' spin on one Ir and one Ge, it has 1 S at 2.41 Å, 3 Se at 2.48 to 2.61 Å and 2 Ge at 2.57 Å, where Ge had 1 S at 2.44 Å and 2 Se at 2.57 Å, and lies 0.9 Å off the site, and one Se atom has moved 1.0 Å towards the defect's site. At a charge of −1, it has 1 S at 2.42 Å, 2 Ge at 2.47 to 2.52 Å and 3 Se at 2.47 to 2.74 Å, where Ge had 1 S at 2.44 Å and 2 Se at 2.57 Å, and lies 0.9 Å off the site, and one Se atom has moved 1.0 Å towards the defect's site. At a charge of −2, with one unpaired electron and 50% of the atoms' spin on one Ir and one Ge, it has 2 Ge at 2.44 to 2.48 Å, 3 Se at 2.47 to 2.73 Å and 1 S at 2.51 Å, where Ge had 1 S at 2.44 Å and 2 Se at 2.57 Å, and lies 0.9 Å off the site, and one Se atom has moved 0.9 Å towards the defect's site. At a charge of −3, it has 2 Ge at 2.41 Å, 3 Se at 2.47 to 2.75 Å and 1 S at 2.66 Å, where Ge had 1 S at 2.44 Å and 2 Se at 2.57 Å, and lies 0.9 Å off the site, and one Se atom has moved 0.9 Å towards the defect's site.", "In DD-RSH-CAM some of the charge is in a band at a charge of +3, so that state is left out.", "The defect's own relaxation in DD-RSH-CAM gained 0.03 eV at +1, 0.03 eV at 0, 0.03 eV at −1, 0.03 eV at −2 and 0.03 eV at −3.", "At a charge of +1 the defect can capture an electron from the conduction-band bottom, which frees 0.76 eV. The atoms then move, by 5.5 amu^½ Å in mass-weighted distance, and give 0.27 eV to phonons, so the emission peaks at 0.48 eV. Of that relaxation, 0.05 eV is the correction for the cell's size, mostly for the ions' polarisation beyond it. The motion and its forces are only those within the cell. By the forces that set off that motion, the phonons' mean energy is 23 meV, and so the Huang–Rhys factor is 12. That makes the band 0.19 eV wide at half its height in the cold, and 0.29 eV at 300 K. The two states' parabolas cross 0.21 eV up, which is the classical barrier to capture without light. Any error in DD-RSH-CAM's gap passes into these energies. Stiff modes rule the phonons' mean energy, so the Huang–Rhys factor is a lower bound. This isn't the light of a transition within Ir's own d or f shells, which wasn't calculated. This hybrid's light, as it's calculated here, wasn't checked against measurement.", "Where Ir has a partly filled d or f shell, its levels are less sure, since its starting structures and spins come from semilocal functionals, and a hybrid too can misplace such a shell. That near the conduction-band bottom, and at so high a charge, (−1/−2) and (−2/−3) may not lie in the gap at all, given the error of the correction for the cell's size.", "The charges 0 and −2 are stable by 0.07 eV at most, which is within this method's error, so they may not all be stable."]}, "run_times": ["HSE06 single point, with a search for lower states, in our DFT code, 2 runs (64 atoms): 514 to 949 s each on 8 vCPUs (Intel Xeon).", "HSE06 relaxation, with a search for lower states, in our DFT code, 9 runs (64 atoms): 195 to 1,660 s each on 8 vCPUs (AMD EPYC, Intel Xeon).", "HSE06 band edges of the host in our DFT code, 2 runs (16 atoms): 47 to 88 s each on 16 vCPUs (Intel Xeon).", "HSE06 relaxation of the host's own cell in our DFT code (16 atoms): 236 s on 8 vCPUs (Intel Xeon).", "DD-RSH-CAM single point, with a search for lower states, in our DFT code, 2 runs (64 atoms): 412 to 1,051 s each on 8 vCPUs (AMD EPYC, Intel Xeon).", "DD-RSH-CAM relaxation, with a search for lower states, in our DFT code, 9 runs (64 atoms): 491 to 3,176 s each on 8 vCPUs (AMD EPYC, Intel Xeon).", "DD-RSH-CAM band edges of the host in our DFT code, 2 runs (16 atoms): 44 to 118 s each on 16 vCPUs (Intel Xeon).", "DD-RSH-CAM relaxation of the host's own cell in our DFT code (16 atoms): 495 s on 8 vCPUs (Intel Xeon).", "HSE06 single point of a reference in our DFT code, 2 runs (1 to 2 atoms): 16 to 20 s each on 8 vCPUs (AMD EPYC).", "r²SCAN+rVV10 single point, with a search for lower states, in our DFT code, 6 runs (64 atoms): 74 to 419 s each on 8 vCPUs (AMD EPYC, Intel Xeon).", "r²SCAN+rVV10 single point of a reference in our DFT code, 2 runs (1 to 2 atoms): 3 to 10 s each on 8 vCPUs (AMD EPYC, Intel Xeon).", "G₀W₀ of the host in our DFT code (16 atoms): 48 s on 16 vCPUs (Intel Xeon).", "G₀W₀ of a doped supercell in our DFT code, 3 runs (64 atoms): 140 to 165 s each on 16 vCPUs (AMD EPYC)."]}